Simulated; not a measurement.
{"formula": "CaMgZnF6", "space_group": "P-31c", "property": "vacancy", "of": {"defect": "F vacancy", "charge": 0}, "method": {"name": "r²SCAN supercell, relaxed in a fixed cell", "program": "dft", "known_error": "In 25 pure metals the vacancy's energy was 0.3 eV from the measured one on average and up to 1.1 eV off, and five vacancies other than O's in compounds with a gap were 0.2 to 1.1 eV too low; no alloy or metallic compound was checked, and of magnetic compounds only two oxides, whose O vacancies were 0.3 and 0.9 eV too high."}, "notes": ["It is in a supercell of 72 atoms that repeats every 10.4 Å.", "In the compound the chemical potential of F is at most its element's, and wherever it is lower, the vacancy costs less by as much.", "Only the neutral defect was calculated, though in a crystal with a gap a charged one may cost less.", "The remaining notes are on the crystal's structure and ground state.", "The gap of a halide in r²SCAN is typically 25 to 35% too narrow, by our tests."], "structure": {"cell": {"a": 5.21, "c": 9.728}, "sites": [["Ca", "2b", 0, 0, 0], ["Mg", "2c", "1/3", "2/3", 0.25], ["Zn", "2d", "2/3", "1/3", 0.25], ["F", "12i", 0.0066, 0.3568, 0.1385]], "relaxed_in": "r²SCAN", "starting_structure": "a calculated one from the Alexandria database"}, "values": {"formation_energy_with_its_atom_put_in_its_element_eV": 6.41, "the_same_with_no_atom_moved_eV": 6.58, "element_as": "F₂ molecules", "change_of_net_moment_muB": 1.0}, "ground_state": {"method": "r²SCAN", "program": "dft", "energy_above_hull_meV_per_atom": 21, "magnetic_order": "none"}, "notes_on_the_results": {"notes": ["Relaxing moves the nearest atoms: 1 Mg by 0.11 Å outwards; 1 Zn by 0.24 Å inwards; 1 Ca by 0.05 Å outwards.", "The crystal's gap in r²SCAN is 6.35 eV, and the vacancy leaves 1.0 electrons in it, about 4.0 eV above the valence band, and 1.0 empty states in it, about 5.5 eV above the valence band.", "A learned potential (PET-OMat) gave DFT its first guess, and found no other low minimum by pushing the atoms around this vacancy."]}, "run_times": {"this_property": ["The learned potential PET-OMat, relaxations of a supercell with a vacancy (71 atoms, 1 defect position): 32 s on 16 vCPUs (Intel Xeon).", "r²SCAN relaxation in a fixed cell, 3 runs (6 k-points): from 21 s (72 atoms, 5 steps) to 35 s (71 atoms, spin-polarised, 4 steps) on 16 vCPUs (AMD EPYC), summing to 86 s.", "r²SCAN single point, 4 runs (71 atoms, spin-polarised): from 23 s (6 k-points) to 74 s (3×3×3 k-mesh) on 16 vCPUs, summing to 2.8 min.", "r²SCAN single point, 2 runs (18 atoms): 9 s (24 k-points) and 22 s (108 k-points) on 4 vCPUs (Intel Xeon).", "Together these used 78 vCPU-minutes.", "Its runs, timed or not, include those on the perfect crystal, but not any shared ones behind its element's energy."]}}